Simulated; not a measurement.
{"formula": "Ca2Fe(PO4)2·2H2O", "space_group": "P-1", "property": "refractive index and optical absorption", "method": {"name": "r²SCAN+U by independent particles, moved to HSE06's gap, without excitons, local fields, phonons or spin–orbit coupling", "program": "dft", "known_error": "We have no test on magnets, and in our tests on 54 other crystals with direct gaps over 1.2 eV, it missed the refractive index measured below the gap by 3% on average."}, "notes": ["In a magnet one shift for all transitions is crude, and those within an ion's own shell, which colour many such crystals, are missing.", "The onsets share the error of HSE06's gap. In our tests on 44 magnetic insulators of 3d metals, HSE06 missed the measured gap, mostly an edge of absorption, by 0.7 eV on average, and was usually too wide.", "The remaining notes are on the crystal's structure and ground state.", "In our tests on oxides, the gap in r²SCAN with a U missed measured ones by 0.5 eV on average, and was about as often too wide as too narrow.", "r²SCAN+U can choose the wrong magnetic order, or give one to a crystal that really has none."], "caution": "Some of these results are doubtful; see the notes after them.", "values": {"refractive_index_at_long_wavelengths": 1.68, "electronic_permittivity": 2.81, "refractive_index_at_589_nm": 1.69, "refractive_index_at_589_nm_by_polarisation": {"at 39° from c": 1.68, "at 49° from b": 1.69, "at 47° from b": 1.7}, "birefringence_at_long_wavelengths": 0.025, "birefringence_at_589_nm": 0.026, "abbe_number": 66, "onset_of_direct_absorption_at_1_per_μm_eV": 5.52, "onset_above_band_gap_eV": 1.25, "onset_of_direct_absorption_at_10_per_μm_eV": 7.97, "direct_absorption_at_589_nm_per_μm": 0, "efficiency_of_an_ideal_solar_cell_0.5_μm_thick_by_direct_absorption_percent": 0.0}, "structure": {"cell": {"a": 5.477, "b": 5.721, "c": 6.543, "alpha": 90.13, "beta": 77.42, "gamma": 71.71}, "sites": [["Ca", "2i", 0.3345, 0.4019, 0.7685], ["Fe", "1a", 0, 0, 0], ["H", "2i", 0.0818, 0.7208, 0.3367], ["H", "2i", 0.1879, 0.0665, 0.5706], ["P", "2i", 0.3497, 0.2404, 0.2335], ["O", "2i", 0.0673, 0.1551, 0.7045], ["O", "2i", 0.1175, 0.2968, 0.1188], ["O", "2i", 0.3009, 0.4551, 0.3981], ["O", "2i", 0.3819, 0.9966, 0.3328], ["O", "2i", 0.3998, 0.7588, 0.9332]], "relaxed_in": "r²SCAN+U (U = 2.5 eV on Fe)", "starting_structure": "a calculated one from the Materials Project"}, "ground_state": {"method": "r²SCAN+U", "program": "dft", "energy_above_hull_meV_per_atom": 0, "magnetic_order": "antiferromagnetic"}, "notes_on_the_results": {"notes": ["Every transition is moved up by 0.69 eV, which makes the least direct gap 4.27 eV, as in HSE06. That is also its band gap, to within 0.02 eV.", "The transition across r²SCAN+U's least direct gap is forbidden or nearly so: its Kane energy 2|p|²/m is under 0.01 eV. No transition at that point up to 3.0 eV higher has a mean Kane energy of 1 eV.", "Direct absorption that is under 1 per μm, but can still matter in a thick piece, begins at the least direct gap of 4.27 eV.", "Some polarisation reaches 1 per μm at 5.49 eV, but from 5.67 to 5.97 eV none does, and only at 6.30 eV do they all. The first polarisation lies at 10° from a and the last at 27° from c, 83° apart. In between, the strongest absorption falls back to 0.08 per μm, at 5.71 eV.", "Up to 11 eV, the mean ε₂, smoothed by 0.1 eV, has peaks of 0.32 at 6.4 eV and 3.0 at 9.7 eV.", "A weaker band lies below the main absorption, and the onset at 1 per μm may be either's."]}, "run_times": {"this_property": ["HSE06 single point with band energies (38 atoms, 18 k-points, bands at 6 k-points, spin-polarised): 61 s on 16 vCPUs (Intel Xeon).", "r²SCAN+U single point with independent-particle optics (38 atoms, 120 k-points, 60-point k-mesh for the optics, 232 bands, k·p interpolation between the k-points, spin-polarised): 2.8 min on 16 vCPUs (Intel Xeon).", "r²SCAN+U single point with independent-particle optics (38 atoms, 120 k-points, 1 k-point for the optics, 88 empty bands, spin-polarised): 3.0 min on 16 vCPUs (Intel Xeon).", "Together these used 1.8 vCPU-hours."]}}